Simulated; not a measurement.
{"material": "AlN with Sc on 16.7% of the cation sites, as a (0001) film at -1% biaxial strain", "series": ["AlN with n Sc on cation sites, in a cell of 48 formula units, as a film at -1% strain: the number n changes", "AlN with 8 Sc on cation sites, in a cell of 48 formula units, as a film: the strain changes", "AlN with 8 X on cation sites, in a cell of 48 formula units, as a film at -1% strain: the element X changes"], "method": "Plane-wave PAW DFT in our DFT code, with static nuclei, in a neutral periodic cell of 48 formula units, Al40Sc8N48. Structures were searched with the learned potential PET-MAD, which also proposed the steps, and relaxed on r²SCAN+rVV10's forces at the k-point (¼, ¼, ¼). Values in r²SCAN, PBEsol and LDA are each relaxed again in that functional, on its own lattice, and HSE06's are single points on the r²SCAN+rVV10 structures. Energies, gaps and charges are taken on four k-points that include Γ, after a search for lower electronic states, which also tries spin in the main method, and in the others if the gap is narrow. A gap is between the last filled and the first empty level there, a defect's included. The smooth cutoff is centred at 570 eV, or 510 eV in HSE06. The film is a bulk cell with no surfaces, whose plane is held at this strain from the same composition's stress-free wurtzite phase (positive is tensile). Its height is free. The cations are in one fixed quasi-random arrangement. Coordinations are Hoppe's effective ones, with their weighted bond lengths. The layered structure is the wurtzite's own cell, relaxed with each column's mean buckling held at zero, so it needn't be a minimum. Two cells' levels are lined up by the mean electrostatic potential at their N atoms. There is no vibrational, surface or interface energy.", "known_errors": ["The checks against measurements give mean differences, for r²SCAN+rVV10 unless another method is named. Our marks were set beforehand. A value's is in brackets, and changes between compositions or stresses have to be within 50% of their size, with 80% going the right way.", "The lattice constant a, against AlScN and GaScN films: 0.8% off on 13 values (mark 1%); the changes are 31% off; 9 of 9 go the right way. This met our marks.", "The ratio c/a, against AlScN, AlBN, GaScN and ZnMgO films: 0.9% off on 20 values (mark 1.5%); the changes are 33% off; 12 of 12 go the right way. This met our marks.", "The HSE06 gap, against AlScN, AlBN, AlYN and ZnMgO films: 12% off on 13 values (mark 10%); the changes are 39% off; 7 of 8 go the right way. This missed our marks.", "The dopant's share past which rock salt is lower than wurtzite, against where it first appears in films: 33% off on 4 values (mark 25%). This missed our marks. It's 49% against 35 to 40% in AlScN, 37% against 58% in ZnMgO, and 19% against 30% in AlCrN.", "Other dopants weren't checked, nor the effects of vacancies or strain.", "VASP's r²SCAN+rVV10 differs by 1% on 7 energies (of 339 meV per formula unit on average).", "In undoped crystals, on 33 energies (of 350 meV per formula unit on average), the differences from the RPA are 3% for r²SCAN+rVV10, 5% for r²SCAN, 9% for PBEsol, 6% for LDA and 4% for HSE06.", "A doped cell's stress-free phases are searched twice, the second time harder. So a lower form may remain.", "Another quasi-random arrangement of the dopants changed 36 energies between phases by 5% on average, and 27 meV per formula unit at most."], "energy_over_the_wurtzite_phase_meV_per_formula_unit": {"layered hexagonal (held flat)": {"r²SCAN+rVV10": 408.0, "r²SCAN": 413.8, "PBEsol": 364.3, "LDA": 368.0, "HSE06": 403.8, "methods_agree_on_the_sign": "yes"}}, "lowest_of_these": {"r²SCAN+rVV10": "wurtzite", "r²SCAN": "wurtzite", "PBEsol": "wurtzite", "LDA": "wurtzite", "HSE06": "wurtzite"}, "changes": {"from": "AlN with Sc on 16.7% of the cation sites, as a (0001) film at 0% biaxial strain", "the layered hexagonal (held flat) phase's energy over the wurtzite phase's, in meV per formula unit": {"r²SCAN+rVV10": 77.7, "r²SCAN": 76.3, "PBEsol": 75.8, "LDA": 79.0, "HSE06": 76.6, "methods_agree_on_the_sign": "yes"}, "the wurtzite phase's gap, in eV": {"r²SCAN+rVV10": 0.17, "r²SCAN": 0.16, "PBEsol": 0.18, "LDA": 0.18, "HSE06": 0.2, "methods_agree_on_the_sign": "yes"}, "the wurtzite phase's last filled and first empty levels, in eV": {"HSE06": [-0.15, 0.05]}}, "phases": {"wurtzite": {"search": "PET-MAD relaxed 17 starts, of which 17 kept this phase, and r²SCAN+rVV10 refined 1.", "r²SCAN+rVV10": {"a_A": 3.148, "c_A": 5.04, "c_over_a": 1.601, "mean_u": 0.3832, "least_and_most_buckling_of_a_column_A": [0.38, 0.65], "volume_per_cation_site_A3": 21.63, "by_element": {"Al": {"coordination": 4.0, "bond_A": 1.89, "bader_charge_e": 2.5}, "Sc": {"coordination": 4.0, "bond_A": 2.054, "bader_charge_e": 1.88}, "N": {"coordination": 3.9, "bond_A": 1.907, "bader_charge_e": -2.4}}, "mean_stress_in_the_plane_GPa": -4.1}, "r²SCAN": {"a_A": 3.152, "c_A": 5.048}, "PBEsol": {"a_A": 3.155, "c_A": 5.043}, "LDA": {"a_A": 3.131, "c_A": 4.999}, "gap_eV": {"r²SCAN+rVV10": 4.43, "r²SCAN": 4.44, "PBEsol": 3.92, "LDA": 3.9, "HSE06": 5.36}}, "layered hexagonal (held flat)": {"r²SCAN+rVV10": {"a_A": 3.148, "c_A": 4.496, "c_over_a": 1.428, "mean_u": 0.5, "least_and_most_buckling_of_a_column_A": [0.0, 0.0], "volume_per_cation_site_A3": 19.3, "by_element": {"Al": {"coordination": 3.3, "bond_A": 1.811, "bader_charge_e": 2.52}, "Sc": {"coordination": 4.2, "bond_A": 2.008, "bader_charge_e": 1.84}, "N": {"coordination": 3.3, "bond_A": 1.832, "bader_charge_e": -2.41}}, "mean_stress_in_the_plane_GPa": -38.0}, "r²SCAN": {"a_A": 3.152, "c_A": 4.515}, "PBEsol": {"a_A": 3.155, "c_A": 4.482}, "LDA": {"a_A": 3.131, "c_A": 4.428}, "gap_eV": {"r²SCAN+rVV10": 2.41, "r²SCAN": 2.45, "PBEsol": 1.95, "LDA": 1.89, "HSE06": 3.22}, "last_filled_and_first_empty_levels'_shifts_from_the_wurtzite_phase_eV": {"HSE06": [1.68, -0.45]}}}, "r²SCAN+rVV10_structure_of_the_wurtzite_phase": {"cell_A": [[9.445, 0.0, 0.0], [0.0, 10.906, 0.0], [0.0, 0.0, 10.079]], "fractional_positions": {"Al": "0.0017 0.0006 0.0005; 0.1644 0.2480 0.9995; 0.9991 0.1636 0.2501; 0.1621 0.4109 0.2488; 0.9955 0.0004 0.5009; 0.1605 0.2499 0.5002; 0.9984 0.1665 0.7502; 0.1622 0.4121 0.7525; 0.0046 0.5022 0.9975; 0.1611 0.7532 0.0018; 0.0023 0.6709 0.2506; 0.1606 0.9212 0.2484; 0.9965 0.4997 0.5046; 0.1586 0.7544 0.5006; 0.9975 0.6672 0.7500; 0.1608 0.9201 0.7531; 0.3300 0.9997 0.0017; 0.4995 0.2504 0.0033; 0.3306 0.1706 0.2474; 0.5039 0.4068 0.2509; 0.5039 0.2459 0.4974; 0.3307 0.1627 0.7524; 0.3309 0.4936 0.0091; 0.4992 0.7516 0.9986; 0.5025 0.9230 0.2524; 0.5066 0.7532 0.5049; 0.5000 0.9190 0.7501; 0.8343 0.2506 0.9973; 0.6689 0.1629 0.2535; 0.6724 0.9987 0.5023; 0.8338 0.2495 0.5036; 0.6684 0.1656 0.7473; 0.8376 0.4174 0.7527; 0.6655 0.4997 0.9978; 0.8401 0.7497 0.9982; 0.8376 0.9186 0.2528; 0.6733 0.5002 0.5064; 0.8350 0.7497 0.5039; 0.6732 0.6706 0.7518; 0.8383 0.9156 0.7484", "Sc": "0.3314 0.0014 0.4940; 0.5016 0.4100 0.7476; 0.3303 0.6707 0.2395; 0.3305 0.4968 0.4865; 0.3293 0.6697 0.7504; 0.6684 0.0005 0.9951; 0.8376 0.4144 0.2465; 0.6686 0.6705 0.2470", "N": "0.9987 0.0028 0.1889; 0.1617 0.2472 0.1878; 0.9970 0.1647 0.4407; 0.1462 0.4095 0.4350; 0.9987 0.0035 0.6895; 0.1648 0.2471 0.6912; 0.9992 0.1659 0.9388; 0.1666 0.4134 0.9418; 0.0147 0.5097 0.1840; 0.1535 0.7617 0.1870; 0.9982 0.6642 0.4410; 0.1503 0.9144 0.4348; 0.0016 0.5003 0.6942; 0.1509 0.7595 0.6882; 0.0023 0.6656 0.9375; 0.1656 0.9181 0.9423; 0.3316 0.0029 0.1962; 0.5027 0.2427 0.1918; 0.3307 0.1828 0.4343; 0.5189 0.4095 0.4415; 0.3295 0.9974 0.6996; 0.4983 0.2313 0.6837; 0.3329 0.1667 0.9432; 0.4969 0.4164 0.9521; 0.3339 0.4822 0.2012; 0.5013 0.7674 0.1822; 0.3330 0.6832 0.4507; 0.5144 0.9139 0.4397; 0.3208 0.4929 0.6896; 0.5131 0.7563 0.6922; 0.3299 0.6627 0.9636; 0.4868 0.9125 0.9362; 0.6701 0.9997 0.2005; 0.8334 0.2362 0.1850; 0.6707 0.1639 0.4430; 0.8341 0.4154 0.4527; 0.6706 0.9990 0.6955; 0.8337 0.2512 0.6927; 0.6656 0.1808 0.9337; 0.8365 0.4185 0.9447; 0.6563 0.4940 0.1831; 0.8468 0.7579 0.1856; 0.6690 0.6652 0.4529; 0.8345 0.9144 0.4431; 0.6794 0.5065 0.6946; 0.8361 0.7513 0.6918; 0.6685 0.6684 0.9440; 0.8477 0.9109 0.9348"}}, "run_times": ["one phase's search with PET-MAD, and its r²SCAN+rVV10 relaxations in our DFT code (96 atoms): 142 s on 4 vCPUs (AMD EPYC).", "one phase's search with PET-MAD, and its r²SCAN+rVV10 relaxations in our DFT code (96 atoms): 111 s on 8 vCPUs (AMD EPYC).", "one phase's r²SCAN+rVV10 relaxations in our DFT code as a clamped film, with starts and steps from PET-MAD (96 atoms): 187 s on 4 vCPUs (AMD EPYC).", "one route's r²SCAN+rVV10 relaxations and elastic bands in our DFT code, with starts and steps from PET-MAD (96 atoms): 543 s on 8 vCPUs (AMD EPYC).", "r²SCAN+rVV10 single points in our DFT code, with a search for lower electronic states and Bader charges (96 atoms): 231 s on 16 vCPUs (AMD EPYC).", "the phases, bands and saddle relaxed again in r²SCAN, in our DFT code, with steps from PET-MAD (96 atoms): 322 s on 8 vCPUs (AMD EPYC).", "r²SCAN single points in our DFT code, with a search for lower electronic states (96 atoms): 102 s on 16 vCPUs (AMD EPYC).", "the phases, bands and saddle relaxed again in PBEsol, in our DFT code, with steps from PET-MAD (96 atoms): 278 s on 8 vCPUs (AMD EPYC).", "PBEsol single points in our DFT code, with a search for lower electronic states (96 atoms): 24 s on 16 vCPUs (AMD EPYC).", "the phases, bands and saddle relaxed again in LDA, in our DFT code, with steps from PET-MAD (96 atoms): 496 s on 8 vCPUs (AMD EPYC).", "LDA single points in our DFT code, with a search for lower electronic states (96 atoms): 25 s on 16 vCPUs (AMD EPYC).", "HSE06 single points in our DFT code, with a search for lower electronic states (96 atoms): 26 s on one H200."]}